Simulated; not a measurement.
{"formula": "Ca5MgCl12", "space_group": "C2/m", "property": "electric field gradients and quadrupole couplings", "method": {"name": "r²SCAN+rVV10", "program": "dft", "known_error": "In our tests on 74 crystals, 83 quadrupole couplings of various elements lay typically 10% from the measured ones, and within 25% four times in five, though small ones can be far off."}, "notes": ["The gradients are for atoms at rest. Vzz is the tensor's principal value of largest size. A coupling is the size of eQVzz/h, for the isotope's tabulated quadrupole moment Q (Stone, IAEA, INDC(NDS)-0833, 2021). A site's number counts its element's sites in the structure's order.", "The remaining notes are on the crystal's structure and ground state.", "The gap of a halide in r²SCAN+rVV10 is typically 25 to 35% too narrow, by our tests."], "values": {"sites": {"Ca1": {"Vzz_1e21_V_per_m2": 1.06, "asymmetry": 0.36, "isotope": "43Ca", "quadrupole_coupling_size_MHz": 1.04, "highest_NQR_line_MHz": 0.22}, "Ca2": {"Vzz_1e21_V_per_m2": 1.04, "asymmetry": 0.16, "isotope": "43Ca", "quadrupole_coupling_size_MHz": 1.03, "highest_NQR_line_MHz": 0.22}, "Ca3": {"Vzz_1e21_V_per_m2": 1.76, "asymmetry": 0.0, "isotope": "43Ca", "quadrupole_coupling_size_MHz": 1.73, "highest_NQR_line_MHz": 0.372}, "Mg": {"Vzz_1e21_V_per_m2": 0.39, "asymmetry": 0.01, "isotope": "25Mg", "quadrupole_coupling_size_MHz": 1.89, "highest_NQR_line_MHz": 0.568}, "Cl1": {"Vzz_1e21_V_per_m2": 3.11, "asymmetry": 0.8, "Vzz_axis": "at 24° to its shortest bond (to Mg)", "isotope": "35Cl", "quadrupole_coupling_size_MHz": 6.15, "highest_NQR_line_MHz": 3.38}, "Cl2": {"Vzz_1e21_V_per_m2": -1.49, "asymmetry": 0.05, "Vzz_axis": "at 58° to its shortest bond (to Ca)", "isotope": "35Cl", "quadrupole_coupling_size_MHz": 2.93, "highest_NQR_line_MHz": 1.47}, "Cl3": {"Vzz_1e21_V_per_m2": 3.12, "asymmetry": 0.8, "Vzz_axis": "at 24° to its shortest bond (to Mg)", "isotope": "35Cl", "quadrupole_coupling_size_MHz": 6.16, "highest_NQR_line_MHz": 3.39}, "Cl4": {"Vzz_1e21_V_per_m2": -0.98, "asymmetry": 0.08, "Vzz_axis": "at 57° to its shortest bond (to Ca)", "isotope": "35Cl", "quadrupole_coupling_size_MHz": 1.93, "highest_NQR_line_MHz": 0.964}}}, "structure": {"cell": {"a": 6.933, "b": 12.009, "c": 11.702, "beta": 101.39}, "sites": [["Ca", "2a", 0, 0, 0], ["Ca", "4g", 0, 0.3333, 0], ["Ca", "4h", 0, 0.1667, 0.5], ["Mg", "2d", 0, 0.5, 0.5], ["Cl", "4i", 0.2292, 0, 0.6181], ["Cl", "4i", 0.3741, 0, 0.1237], ["Cl", "8j", 0.1945, 0.3449, 0.6181], ["Cl", "8j", 0.1245, 0.1669, 0.8739]], "relaxed_in": "r²SCAN+rVV10", "starting_structure": "a calculated one from the Alexandria database"}, "ground_state": {"method": "r²SCAN+rVV10", "program": "dft", "energy_above_hull_meV_per_atom": 35, "magnetic_order": "none"}, "notes_on_the_results": {"notes": ["By Löwdin's projections, Cl1's p orbital along the axis of Vzz holds 1.86 electrons, and the two across it 1.87 each on average; Cl2's p orbital along the axis of Vzz holds 1.85 electrons, and the two across it 1.83 each on average; Cl3's p orbital along the axis of Vzz holds 1.86 electrons, and the two across it 1.87 each on average. These counts move charge from anions to cations, so they compare only between sites with like neighbours, and to about 0.03 electron. In our tests an imbalance of under 0.2 electron followed the gradient poorly."]}, "run_times": {"this_property": ["r²SCAN+rVV10 single point with electric field gradients (18 atoms, 81 k-points): 16 s on 16 vCPUs (Intel Xeon).", "r²SCAN+rVV10 single point (18 atoms, 81 k-points): 20 s on 16 vCPUs (Intel Xeon).", "Together these used 9.6 vCPU-minutes."]}}